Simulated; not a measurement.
{"formula": "LuAsO4", "space_group": "I4_1/amd", "property": "electric field gradients and quadrupole couplings", "method": {"name": "r²SCAN", "program": "dft", "known_error": "In our tests on 74 crystals, 83 quadrupole couplings of various elements lay typically 10% from the measured ones, and within 25% four times in five, though small ones can be far off."}, "notes": ["The gradients are for atoms at rest. Vzz is the tensor's principal value of largest size. A coupling is the size of eQVzz/h, for the isotope's tabulated quadrupole moment Q (Stone, IAEA, INDC(NDS)-0833, 2021).", "Spin–orbit coupling is left out, which can move the gradients at and beside Lu. In our tests it moved some heavy elements' by next to nothing, and Bi's in Bi₂Se₃ by over half.", "The remaining notes are on the crystal's structure and ground state.", "The gap in r²SCAN is typically 20 to 30% too narrow, by our tests."], "structure": {"origin_choice": 2, "cell": {"a": 6.958, "c": 6.234}, "sites": [["Lu", "4a", 0, 0.75, 0.125], ["As", "4b", 0, 0.25, 0.375], ["O", "16h", 0, 0.067, 0.1976]], "relaxed_in": "r²SCAN", "starting_structure": "a measured one from the Crystallography Open Database"}, "values": {"sites": {"Lu": {"Vzz_1e21_V_per_m2": 2.63, "asymmetry": 0.0, "isotope": "175Lu", "quadrupole_coupling_size_MHz": 222, "highest_NQR_line_MHz": 47.5}, "As": {"Vzz_1e21_V_per_m2": -3.57, "asymmetry": 0.0, "Vzz_axis": "along c", "isotope": "75As", "quadrupole_coupling_size_MHz": 26.9, "highest_NQR_line_MHz": 13.4}, "O": {"Vzz_1e21_V_per_m2": 12.8, "asymmetry": 0.13, "isotope": "17O", "quadrupole_coupling_size_MHz": 7.91, "highest_NQR_line_MHz": 2.37}}}, "ground_state": {"method": "r²SCAN", "program": "dft", "energy_above_hull_meV_per_atom": 0, "magnetic_order": "none"}, "notes_on_the_results": {"notes": ["By Löwdin's projections, As's p orbital along the axis of Vzz holds 0.65 electrons, and the two across it 0.67 each on average. These counts move charge from anions to cations, so they compare only between sites with like neighbours, and to about 0.03 electron. In our tests an imbalance of under 0.2 electron followed the gradient poorly."]}, "run_times": {"this_property": ["r²SCAN single point with electric field gradients (12 atoms, 256 k-points): 12 s on 4 vCPUs (AMD EPYC).", "r²SCAN single point (12 atoms, 256 k-points): 13 s on 4 vCPUs (AMD EPYC).", "Together these used 1.7 vCPU-minutes."]}}